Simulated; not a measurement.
{"formula": "C10H20O2", "space_group": "P2_1", "property": "orbital make-up of the electronic states", "method": {"name": "r²SCAN+rVV10, with Löwdin's projections of the states", "program": "our DFT code", "known_error": "In our tests on 61 crystals, our DFT code and VASP agreed within 0.05 eV on a centre and 1 point on a share nine times in ten, but another choice of orbitals often changes a share by 10 to 60% of itself, and typically moves a centre by 0.1 eV, or by 0.3 for an early metal's d and 0.7 for a metal's p."}, "notes": ["Our DFT code projects the states on free atoms' orbitals, made orthogonal by Löwdin's method, and our own script averages over energy, so counts and shares are approximate.", "A shell's centre is the mean energy of the middle 80% of its filled states, over all its element's atoms, and its marks are the means around their 10% and 90% points. Its count includes its share of the bonds, so a formally empty shell has one too.", "What a shell has below the lowest energy that is counted, as in the 2s bands of N, O and F, is left out, so its count can be short.", "Energies are from the valence-band top, and states are counted down to −12 eV. A shell may have gaps between its marks, so its centre is a mean and needn't be a level. Weight in a distant band can pull a mark far out, and the centre too.", "The shares of the highest filled and the lowest empty state are means over any states that are degenerate with them. Those within 0.3 eV can differ, since a flatter band nearby can outweigh that state.", "The rest of the states lies in shells that aren't named, such as most elements' outer s, or in no orbital, as between the atoms.", "The remaining notes are on the crystal's structure and ground state.", "In a crystal of molecules, the gap in r²SCAN+rVV10 was typically 35 to 45% narrower than by G₀W₀ in our tests."], "structure": {"cell": {"a": 8.284, "b": 6.473, "c": 9.412, "beta": 107.88}, "sites": [["C", "2a", -0.0076, -0.0008, 0.2245], ["C", "2a", 0.1143, 0.2138, 0.4527], ["C", "2a", 0.1562, 0.0764, 0.3369], ["C", "2a", 0.2509, 0.4103, 0.2362], ["C", "2a", 0.2762, 0.178, 0.2598], ["C", "2a", 0.3273, 0.0487, 0.8386], ["C", "2a", 0.3699, 0.5, 0.1569], ["C", "2a", 0.4155, 0.727, 0.7303], ["C", "2a", 0.4442, 0.9586, 0.7577], ["C", "2a", 0.4626, 0.1345, 0.3452], ["H", "2a", 0.017, 0.3862, 0.9764], ["H", "2a", 0.0765, 0.6277, 0.8429], ["H", "2a", 0.0455, 0.1269, 0.5152], ["H", "2a", 0.0347, 0.3432, 0.3982], ["H", "2a", 0.089, 0.4313, 0.7153], ["H", "2a", 0.0576, 0.6004, 0.1522], ["H", "2a", 0.2214, 0.9375, 0.3942], ["H", "2a", 0.1939, 0.0216, 0.7777], ["H", "2a", 0.2282, 0.2768, 0.5334], ["H", "2a", 0.2492, 0.1075, 0.1487], ["H", "2a", 0.2777, 0.4862, 0.3457], ["H", "2a", 0.284, 0.6987, 0.6625], ["H", "2a", 0.3461, 0.2153, 0.8548], ["H", "2a", 0.3521, 0.9774, 0.9488], ["H", "2a", 0.3389, 0.4305, 0.0453], ["H", "2a", 0.3465, 0.6665, 0.1412], ["H", "2a", 0.4164, 0.0337, 0.6481], ["H", "2a", 0.4326, 0.6499, 0.8379], ["H", "2a", 0.4811, 0.967, 0.3575], ["H", "2a", 0.4918, 0.1972, 0.4588], ["O", "2a", 0.0284, 0.8456, 0.1302], ["O", "2a", 0.0776, 0.4489, 0.1531]], "relaxed_in": "r²SCAN+rVV10", "starting_structure": "a measured one from the Crystallography Open Database"}, "values": {"filled_shells": {"C 2p": {"electrons_per_atom": 3.0, "centre_eV": -3.84, "lower_mark_eV": -8.0, "upper_mark_eV": -1.2}, "H 1s": {"electrons_per_atom": 0.7, "centre_eV": -4.35, "lower_mark_eV": -9.7, "upper_mark_eV": -1.3}, "O 2p": {"electrons_per_atom": 4.8, "centre_eV": -3.18, "lower_mark_eV": -7.7, "upper_mark_eV": -0.2}}, "shares_within_0.3_eV_of_the_valence_band_top_percent": {"O 2p": 56, "C 2p": 31, "H 1s": 10, "the rest": 2}, "shares_within_0.3_eV_of_the_conduction_band_bottom_percent": {"H 1s": 43, "C 2p": 17, "O 2p": 1, "the rest": 39}, "shares_of_the_highest_filled_state_percent": {"O 2p": 53, "C 2p": 36, "H 1s": 9, "the rest": 2}, "shares_of_the_lowest_empty_state_percent": {"H 1s": 46, "C 2p": 16, "O 2p": 1, "the rest": 38}}, "ground_state": {"method": "r²SCAN+rVV10", "program": "our DFT code", "energy_above_hull_meV_per_atom": 76, "magnetic_order": "none"}, "notes_on_the_results": {"notes": ["The remaining notes are on the crystal's structure and ground state.", "Its volume ends 8% smaller than in the measured structure from which it began. The calculation leaves out thermal and zero-point expansion."]}, "run_times": {"this_property": ["Our DFT code, r²SCAN+rVV10 single point with density of states (64 atoms, 48 k-points, 441-point k-mesh for the density of states): 2.7 min on 16 vCPUs (Intel Xeon)."]}}